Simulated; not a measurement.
{"formula": "La3Mn2Sb3O14", "space_group": "R-3m", "property": "dielectric response", "method": {"name": "r²SCAN+U (U = 1.7 eV on Mn) finite displacements for the vibrations and the Born charges, by forces and Berry phases, and HSE06 perturbation theory for the electronic permittivity, at 0 K, in its magnetic order", "program": "dft", "known_error": "In our tests of this method on magnetic insulators in which HSE06 gave a value, most of them with a U, the electronic permittivity was typically 5% from the measured one (12 crystals, whose mean errors reached 10%), and the static one typically 7% (15, many measured at room temperature, whose mean errors reached 21%)."}, "notes": ["The indices and the reflectance, at normal incidence, hold well below the gap and above the vibrations, and the polarisability is by Clausius and Mossotti's relation. A single permittivity is a mean over directions, and the single index and the reflectance follow from the mean electronic permittivity. The principal indices are listed lowest first, and the birefringence is their spread.", "Tensors have x along a and y in the plane of a and b, and a Born tensor is that of the atom at its site's listed position, with a row for each direction of the field. An element's sites are numbered in the structure's order.", "The listed frequencies are harmonic, at Γ and transverse, with each degenerate set given once, and a negative one is imaginary. Stability away from Γ wasn't calculated.", "The values leave out spin–orbit coupling.", "The remaining notes are on the crystal's structure and ground state.", "In our tests on oxides of divalent Mn or Ni, the gap in r²SCAN with a U was mostly too narrow, by up to 1.8 eV.", "r²SCAN+U can choose the wrong magnetic order, or give one to a crystal that really has none."], "caution": "Some of these results are doubtful; see the notes after them.", "values": {"static_permittivity": null, "electronic_permittivity": 3.96, "ionic_permittivity": null, "refractive_index": 1.99, "principal_refractive_indices": [1.988, 1.988, 1.992], "birefringence": 0.004, "reflectance_below_the_gap": 0.11, "electronic_polarisability_Å3_per_formula_unit": 34.9, "static_permittivity_tensor": null, "electronic_permittivity_tensor": [[3.95, 0, 0], [0, 3.95, 0], [0, 0, 3.97]], "born_charges_e": [{"site": "La", "mean": 4.09, "tensor": [[3.78, 0, 0], [0, 4.45, -0.01], [0, 0.17, 4.03]]}, {"site": "Mn1", "mean": 2.51, "tensor": [[2.37, 0, 0], [0, 2.37, 0], [0, 0, 2.78]]}, {"site": "Mn2", "mean": 2.51, "tensor": [[2.63, 0, 0], [0, 2.63, 0], [0, 0, 2.27]]}, {"site": "Sb", "mean": 4.9, "tensor": [[5.03, 0, 0], [0, 5.07, 0.8], [0, 0.28, 4.6]]}, {"site": "O1", "mean": -2.56, "tensor": [[-2.63, 0, 0], [0, -2.63, 0], [0, 0, -2.41]]}, {"site": "O2", "mean": -2.27, "tensor": [[-2.11, -0.62, -0.13], [-0.62, -2.83, 0.08], [-0.11, 0.06, -1.86]]}, {"site": "O3", "mean": -2.21, "tensor": [[-2.05, -0.03, -0.07], [-0.03, -2.09, 0.04], [-0.11, 0.06, -2.5]]}], "infrared_active_frequencies_cm-1": [-78, 97, 112, 119, 134, 163, 167, 188, 195, 230, 264, 277, 285, 298, 302, 335, 358, 391, 413, 443, 462, 622, 625, 671], "permittivity_that_each_adds": null, "other_optical_frequencies_cm-1": [77, 157, 195, 253, 293, 300, 311, 334, 374, 377, 483, 483, 504, 559, 562, 682, 689, 741], "highest_polar_longitudinal_frequency_cm-1": 723}, "structure": {"cell": {"a": 7.566, "c": 17.813}, "sites": [["La", "9d", 0.5, 0, 0.5], ["Mn", "3a", 0, 0, 0], ["Mn", "3b", 0, 0, 0.5], ["Sb", "9e", 0.5, 0, 0], ["O", "6c", 0, 0, 0.1131], ["O", "18h", 0.1312, 0.8688, 0.6852], ["O", "18h", 0.1472, 0.8528, 0.4415]], "relaxed_in": "r²SCAN+U (U = 1.7 eV on Mn)", "starting_structure": "a calculated one from the Materials Project"}, "ground_state": {"method": "r²SCAN+U", "program": "dft", "energy_above_hull_meV_per_atom": 0, "magnetic_order": "ferrimagnetic", "kind_of_order_is_decided_in_this_method": false}, "notes_on_the_results": {"notes": ["Those differ slightly, which adds to the error of any difference between the runs, and can by itself fail a check.", "Perturbation theory here doesn't take r²SCAN with spin, so the electronic permittivity is HSE06's, on the same structure. The field's k-mesh was a little too coarse. So HSE06's response is corrected by half of the change that PBEsol+U shows from that mesh to a converged one, since HSE06's electronic permittivity changed by about that share in our tests. Uncorrected, the mean electronic permittivity is 3.93.", "The static permittivity is too unsure to count as a result. A vibration at Γ is imaginary, at 78i cm⁻¹, so in r²SCAN+U the crystal would distort, unless zero-point motion or heat holds it. The ions' response holds only at a minimum. Moving the atoms along the vibration at 78i cm⁻¹ would lower the space group to Cm or C2, or further, depending on how its components are combined. From the electrons and the real vibrations alone, the static permittivity would be 15.0 in the plane of a and b and 13.5 along c, with a mean of 14.5. That leaves out a polar vibration that came out imaginary or at zero, so a real crystal's value may be far higher for a field along that vibration's dipole.", "The lowest optical vibration's kinetic energy is 78% Mn, and the highest one's 100% O.", "By site, the lowest vibration's kinetic energy is 78% Mn1.", "The structure's symmetry forbids piezoelectricity.", "For comparison, the crystal was relaxed again and calculated wholly in PBEsol, with a U of 3.9 eV on Mn. Its volume there is 0.6% smaller. Its gap on the k-mesh is then 1.35 eV. That gives a mean electronic permittivity of 4.59 and no firm static one, with the lowest vibration at 74i cm⁻¹. That relaxation, and any run in PBEsol with phonons or Berry phases, count in this record's times, but not in its values.", "The remaining notes are on the crystal's structure and ground state.", "The magnetic order is undecided, since the lowest states are too close to rank with confidence."]}, "run_times": {"this_property": ["r²SCAN+U finite-difference Γ-point phonons with their ground state (22 atoms, 4×4×4 k-mesh, spin-polarised): 4.4 min on 16 vCPUs (AMD EPYC).", "r²SCAN+U single point with Berry-phase polarisation (22 atoms, 4×4×4 k-mesh, spin-polarised): 27 s on 4 vCPUs (AMD EPYC).", "r²SCAN+U single point with Berry-phase polarisation, 16 runs (22 atoms, 4×4×4 k-mesh, spin-polarised): 17 to 30 s each on 16 vCPUs (AMD EPYC), summing to 5.8 min.", "HSE06 single point (22 atoms, 16 k-points, spin-polarised): 29 s on 16 vCPUs (AMD EPYC).", "HSE06 DFPT permittivity and Born charges with their ground state (22 atoms, 16 k-points, spin-polarised): 9.1 min on 32 vCPUs (AMD EPYC).", "PBEsol+U single point, 2 runs (22 atoms, spin-polarised): 12 s (3×3×3 k-mesh) and 23 s (5×5×5 k-mesh) on 4 vCPUs (AMD EPYC).", "PBEsol+U single point (22 atoms, 5×5×5 k-mesh, spin-polarised): 25 s on 4 vCPUs (AMD EPYC).", "PBEsol+U single point with band energies (22 atoms, 5×5×5 k-mesh, bands at 33 k-points, spin-polarised): 18 s on 16 vCPUs (AMD EPYC).", "PBEsol+U single point with band energies (22 atoms, 5×5×5 k-mesh, bands at 4 k-points, spin-polarised): 23 s on 4 vCPUs (AMD EPYC).", "PBEsol+U DFPT permittivity and Born charges with their ground state (22 atoms, 16 k-points, spin-polarised): 59 s on 16 vCPUs (AMD EPYC).", "PBEsol+U DFPT permittivity and Born charges with their ground state (22 atoms, 80 k-points, further k-points of its own for the field's response, spin-polarised): 85 s on 16 vCPUs (AMD EPYC).", "PBEsol+U relaxation (22 atoms, 3×3×3 k-mesh, spin-polarised, 6 steps): 19 s on 4 vCPUs (AMD EPYC).", "PBEsol+U single point with band energies (22 atoms, 5×5×5 k-mesh, bands at 33 k-points, spin-polarised): 16 s on 16 vCPUs (AMD EPYC).", "PBEsol+U single point with band energies (22 atoms, 5×5×5 k-mesh, bands at 4 k-points, spin-polarised): 23 s on 4 vCPUs (AMD EPYC).", "PBEsol+U DFPT Γ-point phonons, permittivity and Born charges with their ground state (22 atoms, 80 k-points, further k-points of its own for the field's response, spin-polarised): 3.1 min on 16 vCPUs (AMD EPYC).", "Together these used 9.5 vCPU-hours."]}}